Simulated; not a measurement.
{"formula": "In2O3", "crystal": "In2O3", "space_group": "Ia-3", "property": "how much a point defect lowers the lattice thermal conductivity", "of": {"defect": "Ca on In's site", "site": "24d (0.2838, 0, 0.25)", "charge": -1, "unpaired_electrons": 0, "guest's_distance_from_that_site_in_r²SCAN_Å": 0.0, "masses_amu": {"Ca": 40.1, "In": 114.8}, "1e20_per_cm3_as_percent_of_the_atoms": 0.13}, "series": ["Defects on In's site in In2O3, at a charge of −1, as scatterers of heat", "Ca on In's site in In2O3, at each charge, as a scatterer of heat", "Ca on In's site in different crystals, at a charge of −1, as a scatterer of heat"], "method": {"programs": "VASP 6.6.1 for the forces, phono3py 4.13 for three-phonon scattering and the Boltzmann equation, FourPhonon 1.3 for four-phonon scattering, and our own scripts for the sum over the three lowest branches, isotope scattering (by Tamura's formula), relaxations, force constants and T-matrix", "steps": ["The defect's spin and starting structure were taken from a separate search of ours in VASP, among several structures. By that search's energies in r²SCAN, set against HSE06's band edges, this is its stable charge for Fermi levels from 0.91 to 2.61 eV above the valence-band top, in a gap of 2.61 eV.", "It was relaxed in r²SCAN in supercells of 80 and 160 sites, and from r²SCAN's structure in HSE06 and in PBEsol in 80, each at that method's own lattice constants, in a uniform background charge. Its distances and stretching constants are given for the large supercell in r²SCAN, and for the small one in the other two.", "In each of those, force constants were calculated for the guest and its first neighbours, and for any far-moved or spin-bearing atoms and their neighbours, by moves of ±0.02 Å, with symmetry used for equivalent atoms. In r²SCAN's small supercell that was done for the nearest 13 atoms, out to about the second neighbours, and every method takes the outer ones' part from there. HSE06 and PBEsol take the change from the small supercell to the large one from r²SCAN. Further out, to about 9 Å, the change in the force constants comes from the defect's strain and the pure crystal's third-order constants.", "Each phonon's rate of scattering is the T-matrix's, which holds to all orders for one defect in an endless crystal (after Mingo and others, 2010). It's averaged over the defect's orientations, multiplied by the concentration, and added to the phonon's other rates. A rate that is given for a frequency is a weighted mean over the phonons within about 12% of it, each scaled to it as the fourth power (or within about 20% and as the square, for the pure crystal's). So near a sharp resonance it can be far from the rate at that very frequency. Mass and bonds interfere, so their separate parts don't add up to the whole. A resonance here is a frequency at which one scattering channel's phase shift rises through an odd multiple of π/2, where that channel scatters as strongly as it can. It may be sharp or very broad, and is counted only if the shift goes on by at least 0.1π before it falls back. The shifts are found with the crystal's spectrum smoothed over about 0.2% of its highest frequency, so a resonance that needs a sharper feature of that spectrum, such as a flat band's edge, isn't counted. In 200 tests on coarser grids of frequencies and wavevectors, 96% gave the same result within 3%. In the others the lowest resonance moved by up to 60%, or was found on only one grid.", "The pure crystal was relaxed in each method, at 0 K and with no thermal expansion. HSE06's was relaxed in r²SCAN with the hybrid's change in the forces and stress added, as found in a supercell of 80 atoms.", "Its harmonic force constants come from moving each atom by ±0.02 Å, in r²SCAN in a supercell of 160 atoms. HSE06's and PBEsol's are those, plus the method's own difference from r²SCAN in 80 atoms. Each supercell has one k-point, away from Γ, and a cutoff of 420 eV. The dipoles' long-range part has VASP's Born charges in PBEsol, and the electronic permittivity in r²SCAN from our DFT code. It's multiplied by 1.06 in HSE06 and 0.88 in PBEsol, as fitted to their distant force constants.", "Its third- and fourth-order constants were fitted to the forces in small, randomly shaken supercells, in r²SCAN and in PBEsol. HSE06 has no fit of its own. It takes r²SCAN's, with the third order multiplied by 1.03, the ratio of the two methods' cubic forces in one shaken supercell.", "The conductivity is the lattice's alone, with three-phonon, four-phonon and natural isotope scattering, and is a mean over directions unless one is named. Relaxation times were summed over a mesh of 343 wavevectors, except in the three lowest branches, which our own script summed over 6,000 distinct ones that crowd towards Γ. There the three- and four-phonon rates are interpolated, with the three-phonon ones near Γ calculated on meshes two and four times as fine. For longer waves than were calculated, both are taken to fall as the square of the frequency. What the full solution of the Boltzmann equation adds to the relaxation times' result was taken from a mesh of 125 wavevectors, and the tunnelling between branches was added."], "known_error": "This method missed our pass mark against measurements at 300 K. For 11 impurities that give few free carriers, r²SCAN's added thermal resistivity is typically off by a factor of 1.6, either way, where the mark was 1.5. The worst three are off by 2.5 to 3, and the conductivity itself typically by 22%. Of 21 pairs of their samples that differ clearly, 15 are in the right order. A twelfth impurity gave no result. No oxide is in that check. It's much worse for dopants that give free carriers. For five in Si, 3C-SiC and GaN, the measured added resistivity is typically four times r²SCAN's, and can be far more, probably because the carriers' own scattering is left out. So these values aren't those of a crystal with that many free carriers. The change in the force constants is cut off beyond the nearest atoms, in every method alike. Against r²SCAN's own forces for a frozen sound wave, on ten dopants, that put the bonds' part of the scattering off by about 10% in the middle of the acoustic band, and by a typical factor of 1.5 (2.7 at worst) at the lowest frequencies tested, either way. Against published calculations of 12 defects, r²SCAN's added resistivity is within 40% for nine. For three shallow dopants it's about two to four times smaller than theirs, which we haven't explained."}, "results": {"r²SCAN": {"mean_conductivity_at_300_K_without_free_carriers_W_per_m_K": {"pure": 12.9, "1e17 per cm³": 12.9, "1e18 per cm³": 12.9, "1e19 per cm³": 12.8, "1e20 per cm³": 12.3, "1e21 per cm³": 9.7}, "defects_per_cm3_that_lower_it_by": {"a tenth": 2.7e+20, "half": "over 1e21"}, "with_1e20_defects_per_cm3": {"fall_at_300_K_percent": 4.3, "added_thermal_resistivity_at_300_K_m_K_per_kW": 3.5, "conductivity_at_300_K_with_part_of_the_scattering_W_per_m_K": {"the change of mass alone": 12.5, "the change of the bonds alone": 12.5}, "other_conductivities_W_per_m_K": {"at 200 K": {"pure": 22.4, "with_defects": 20.7}, "at 400 K": {"pure": 9.29, "with_defects": 9.01}, "at 600 K": {"pure": 6.12, "with_defects": 6.01}, "with boundaries that limit free paths to 20 nm, at 300 K": {"pure": 3.85, "with_defects": 3.69}, "with boundaries that limit free paths to 100 nm, at 300 K": {"pure": 6.41, "with_defects": 6.1}, "with boundaries that limit free paths to 1000 nm, at 300 K": {"pure": 10.1, "with_defects": 9.66}}, "below_which_half_of_the_heat_is_carried_by_relaxation_times_at_300_K": {"frequency_THz": {"pure": 1.6}, "free_path_nm": {"pure": 140}}, "mean_scattering_rates_of_phonons_at_300_K_per_ns": {"0.5 THz": {"by_the_defects": 0.01, "by_their_mass_alone": 0.0065, "by_their_bonds_alone": 0.0044, "in_the_pure_crystal": 4.0}, "1 THz": {"by_the_defects": 0.15, "by_their_mass_alone": 0.098, "by_their_bonds_alone": 0.075, "in_the_pure_crystal": 14}, "1.5 THz": {"by_the_defects": 0.69, "by_their_mass_alone": 0.48, "by_their_bonds_alone": 0.45, "in_the_pure_crystal": 30}, "2 THz": {"by_the_defects": 2.1, "by_their_mass_alone": 1.5, "by_their_bonds_alone": 2.0, "in_the_pure_crystal": 52}, "3 THz": {"by_the_defects": 7.7, "by_their_mass_alone": 7.4, "by_their_bonds_alone": 11, "in_the_pure_crystal": 110}, "4 THz": {"by_the_defects": 30, "by_their_mass_alone": 28, "by_their_bonds_alone": 15, "in_the_pure_crystal": 190}}}, "lowest_resonance": {"frequency_THz": 4.8}, "the_guest's_neighbours": [{"to": "2 O", "distance_Å": 2.25, "stretching_constant_eV_per_Å2": 4.6}, {"to": "2 O", "distance_Å": 2.33, "stretching_constant_eV_per_Å2": 2.9}, {"to": "2 O", "distance_Å": 2.36, "stretching_constant_eV_per_Å2": 2.4}], "In's_neighbours_in_the_pure_crystal": [{"to": "2 O", "distance_Å": 2.14, "stretching_constant_eV_per_Å2": 6.1}, {"to": "2 O", "distance_Å": 2.21, "stretching_constant_eV_per_Å2": 3.6}, {"to": "2 O", "distance_Å": 2.23, "stretching_constant_eV_per_Å2": 3.3}], "principal_stiffnesses_against_moving_that_atom_alone_eV_per_Å2": {"Ca": [9.2, 12.0, 13.9], "In in the pure crystal": [12.9, 16.6, 19.3]}}, "HSE06": {"mean_conductivity_at_300_K_without_free_carriers_W_per_m_K": {"pure": 12.3, "1e17 per cm³": 12.3, "1e18 per cm³": 12.3, "1e19 per cm³": 12.2, "1e20 per cm³": 11.8, "1e21 per cm³": 9.5}, "defects_per_cm3_that_lower_it_by": {"a tenth": 3.1e+20, "half": "over 1e21"}, "with_1e20_defects_per_cm3": {"fall_at_300_K_percent": 3.8, "added_thermal_resistivity_at_300_K_m_K_per_kW": 3.2, "conductivity_at_300_K_with_part_of_the_scattering_W_per_m_K": {"the change of mass alone": 11.9, "the change of the bonds alone": 12.0}, "other_conductivities_W_per_m_K": {"at 200 K": {"pure": 21.1, "with_defects": 19.7}, "at 400 K": {"pure": 8.93, "with_defects": 8.69}, "at 600 K": {"pure": 5.99, "with_defects": 5.89}, "with boundaries that limit free paths to 20 nm, at 300 K": {"pure": 3.85, "with_defects": 3.7}, "with boundaries that limit free paths to 100 nm, at 300 K": {"pure": 6.29, "with_defects": 6.02}, "with boundaries that limit free paths to 1000 nm, at 300 K": {"pure": 9.77, "with_defects": 9.36}}, "below_which_half_of_the_heat_is_carried_by_relaxation_times_at_300_K": {"frequency_THz": {"pure": 1.6}, "free_path_nm": {"pure": 130}}, "mean_scattering_rates_of_phonons_at_300_K_per_ns": {"0.5 THz": {"by_the_defects": 0.0095, "by_their_mass_alone": 0.0061, "by_their_bonds_alone": 0.0038, "in_the_pure_crystal": 4.2}, "1 THz": {"by_the_defects": 0.14, "by_their_mass_alone": 0.092, "by_their_bonds_alone": 0.065, "in_the_pure_crystal": 14}, "1.5 THz": {"by_the_defects": 0.62, "by_their_mass_alone": 0.45, "by_their_bonds_alone": 0.39, "in_the_pure_crystal": 32}, "2 THz": {"by_the_defects": 1.9, "by_their_mass_alone": 1.4, "by_their_bonds_alone": 1.7, "in_the_pure_crystal": 55}, "3 THz": {"by_the_defects": 7.6, "by_their_mass_alone": 7.2, "by_their_bonds_alone": 12, "in_the_pure_crystal": 120}, "4 THz": {"by_the_defects": 31, "by_their_mass_alone": 28, "by_their_bonds_alone": 16, "in_the_pure_crystal": 210}}}, "lowest_resonance": {"frequency_THz": 4.8}, "the_guest's_neighbours": [{"to": "2 O", "distance_Å": 2.24, "stretching_constant_eV_per_Å2": 4.3}, {"to": "2 O", "distance_Å": 2.33, "stretching_constant_eV_per_Å2": 2.7}, {"to": "2 O", "distance_Å": 2.35, "stretching_constant_eV_per_Å2": 2.2}], "In's_neighbours_in_the_pure_crystal": [{"to": "2 O", "distance_Å": 2.13, "stretching_constant_eV_per_Å2": 5.9}, {"to": "2 O", "distance_Å": 2.21, "stretching_constant_eV_per_Å2": 3.4}, {"to": "2 O", "distance_Å": 2.22, "stretching_constant_eV_per_Å2": 3.3}], "principal_stiffnesses_against_moving_that_atom_alone_eV_per_Å2": {"Ca": [9.0, 11.7, 13.6], "In in the pure crystal": [12.9, 16.7, 19.6]}}, "PBEsol": {"mean_conductivity_at_300_K_without_free_carriers_W_per_m_K": {"pure": 12.2, "1e17 per cm³": 12.2, "1e18 per cm³": 12.2, "1e19 per cm³": 12.1, "1e20 per cm³": 11.7, "1e21 per cm³": 9.21}, "defects_per_cm3_that_lower_it_by": {"a tenth": 2.7e+20, "half": "over 1e21"}, "with_1e20_defects_per_cm3": {"fall_at_300_K_percent": 4.3, "added_thermal_resistivity_at_300_K_m_K_per_kW": 3.7, "conductivity_at_300_K_with_part_of_the_scattering_W_per_m_K": {"the change of mass alone": 11.8, "the change of the bonds alone": 11.8}, "other_conductivities_W_per_m_K": {"at 200 K": {"pure": 21.1, "with_defects": 19.6}, "at 400 K": {"pure": 8.81, "with_defects": 8.54}, "at 600 K": {"pure": 5.85, "with_defects": 5.74}, "with boundaries that limit free paths to 20 nm, at 300 K": {"pure": 3.67, "with_defects": 3.51}, "with boundaries that limit free paths to 100 nm, at 300 K": {"pure": 6.1, "with_defects": 5.81}, "with boundaries that limit free paths to 1000 nm, at 300 K": {"pure": 9.62, "with_defects": 9.17}}, "below_which_half_of_the_heat_is_carried_by_relaxation_times_at_300_K": {"frequency_THz": {"pure": 1.5}, "free_path_nm": {"pure": 130}}, "mean_scattering_rates_of_phonons_at_300_K_per_ns": {"0.5 THz": {"by_the_defects": 0.011, "by_their_mass_alone": 0.0071, "by_their_bonds_alone": 0.0049, "in_the_pure_crystal": 4.2}, "1 THz": {"by_the_defects": 0.16, "by_their_mass_alone": 0.11, "by_their_bonds_alone": 0.084, "in_the_pure_crystal": 14}, "1.5 THz": {"by_the_defects": 0.74, "by_their_mass_alone": 0.52, "by_their_bonds_alone": 0.51, "in_the_pure_crystal": 31}, "2 THz": {"by_the_defects": 2.3, "by_their_mass_alone": 1.6, "by_their_bonds_alone": 2.3, "in_the_pure_crystal": 56}, "3 THz": {"by_the_defects": 8.5, "by_their_mass_alone": 7.7, "by_their_bonds_alone": 12, "in_the_pure_crystal": 120}, "4 THz": {"by_the_defects": 31, "by_their_mass_alone": 28, "by_their_bonds_alone": 16, "in_the_pure_crystal": 190}}}, "lowest_resonance": {"frequency_THz": 4.6}, "the_guest's_neighbours": [{"to": "2 O", "distance_Å": 2.24, "stretching_constant_eV_per_Å2": 4.2}, {"to": "2 O", "distance_Å": 2.31, "stretching_constant_eV_per_Å2": 2.9}, {"to": "2 O", "distance_Å": 2.35, "stretching_constant_eV_per_Å2": 2.2}], "In's_neighbours_in_the_pure_crystal": [{"to": "2 O", "distance_Å": 2.14, "stretching_constant_eV_per_Å2": 5.8}, {"to": "2 O", "distance_Å": 2.21, "stretching_constant_eV_per_Å2": 3.5}, {"to": "2 O", "distance_Å": 2.23, "stretching_constant_eV_per_Å2": 3.3}], "principal_stiffnesses_against_moving_that_atom_alone_eV_per_Å2": {"Ca": [8.6, 11.1, 12.7], "In in the pure crystal": [12.3, 15.7, 18.3]}}}, "agreement": "At 300 K, 1e20 of these defects per cm³ lower the mean conductivity by 4.3% in r²SCAN, 3.8% in HSE06 and 4.3% in PBEsol. So the methods agree closely on the added resistivity, whose largest value is 1.13 times the smallest. Beside that of the In that it replaces, the guest's mean stiffness is 28% lower in r²SCAN, 30% lower in HSE06 and 30% lower in PBEsol. In every method the changes of mass and of the bonds scatter about equally. The lowest resonance is at 4.8 THz in r²SCAN, 4.8 THz in HSE06 and 4.6 THz in PBEsol.", "structure": {"host": {"cell_in_Å": {"r²SCAN": {"a": 10.176}, "HSE06": {"a": 10.151}, "PBEsol": {"a": 10.17}}, "sites_in_r²SCAN": [["In", "8a", 0.0, 0.0, 0.0], ["In", "24d", 0.2838, 0.0, 0.25], ["O", "48e", 0.0954, 0.1402, 0.6321]], "starting_structure": "a measured one from the Crystallography Open Database"}, "the_guest's_place_in_r²SCAN_as_fractions_of_the_cell": [0.283, 0.0, 0.25], "nearby_atoms_in_r²SCAN_in_Å_from_the_guest_with_x_along_a_and_y_in_the_plane_of_a_and_b": [["Ca", 0.0, 0.0, 0.0], ["O", -1.61, 1.03, 1.18], ["O", -1.61, -1.03, -1.18], ["O", 0.86, 1.4, -1.65], ["O", 0.86, -1.4, 1.65], ["O", 1.28, -1.52, -1.27], ["O", 1.28, 1.52, 1.27], ["In", 2.2, -0.01, -2.54], ["In", 2.2, 0.01, 2.54], ["In", -0.34, 2.21, 2.54], ["In", 2.2, 2.54, -0.34], ["In", 2.2, -2.54, 0.34], ["In", -0.34, -2.2, -2.54]]}, "notes": {"on all the methods": ["These values are for this defect alone, spread at random, with no clusters or precipitates. The higher concentrations may be far more than the crystal can dissolve.", "A charged defect comes with free carriers or with other defects that balance its charge, and their own scattering is left out, as is any heat that carriers conduct. For a shallow dopant, the free carriers can scatter more than the dopant does.", "The charge's pull on the ions is included only within the supercell. In 16 tests in r²SCAN, carrying it on to 11 Å by Coulomb's law typically raised the added resistivity by about 10% (from −4 to +21%), so it's probably a little low here, unless other charges screen that pull. The rates at the lowest frequencies typically rose by half, and at most nearly threefold, while some others fell. In 56 more tests it moved the lowest resonance by over 10% in about a tenth, and at most by a factor of two.", "Spin–orbit coupling is left out.", "In r²SCAN, the added resistivity at 1e20 per cm³ changes by 2.9% without the finest mesh of wavevectors, by relaxation times, and by 7.1% if the second neighbours' own force constants come from the strain alone.", "The pure crystal's own force constants and scattering rates were calculated once beforehand, in 3,267 core-hours, which the runs below leave out.", "VASP prints its BRMIX warning once in a charged cell's first, rough run, since that starts from neutral atoms' density. That one is harmless."]}, "run_times": ["r²SCAN relaxation in VASP (80 atoms): 363 s on 16 vCPUs (Intel Xeon).", "r²SCAN force constants in VASP, 3 runs (80 atoms): 735 to 2,865 s each on 16 vCPUs (AMD EPYC, Intel Xeon).", "the change in the force constants, and the supercell's stability, 4 runs: 2 to 3 s each on 4 vCPUs (AMD EPYC).", "r²SCAN relaxation in VASP (160 atoms): 1,526 s on 32 vCPUs (AMD EPYC).", "r²SCAN force constants in VASP, 4 runs (160 atoms): 2,040 to 4,028 s each on 32 vCPUs (AMD EPYC, Intel Xeon).", "the T-matrix, and the Boltzmann equation in phono3py, 3 runs: 263 to 343 s each on 16 vCPUs (AMD EPYC, Intel Xeon).", "the scattering's phase shifts, for any resonances, 3 runs: 74 to 117 s each on 16 vCPUs (AMD EPYC).", "HSE06 relaxation in VASP (80 atoms): 878 s on 32 vCPUs (AMD EPYC).", "HSE06 force constants in VASP, 4 runs (80 atoms): 1,488 to 2,622 s each on 32 vCPUs (AMD EPYC, Intel Xeon).", "PBEsol relaxation in VASP (80 atoms): 296 s on 16 vCPUs (AMD EPYC).", "PBEsol force constants in VASP (80 atoms): 1,069 s on 16 vCPUs (Intel Xeon)."]}